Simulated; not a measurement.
{"step": "Rh(C2H4)2(acac)* → Rh(C2H4)2* + acac*", "covered_by": "NH*, 14 in the cell, or 7.9 a nm²", "abbreviations": {"acac": "acetylacetonate, C5H7O2"}, "face": "Rh(211)", "about": "Part of a network of reactions for the thermal atomic layer deposition of Rh on itself. The slab was cut from the crystal at rev-vdW-DF2's lattice (a = 3.811 Å), and is 8.4 Å thick, with its lowest 50% of atoms held. It has (111) terraces three atoms wide, between (100) steps. In rev-vdW-DF2's tests of this slab with Cl, CO and an adatom, a finer k-mesh than the energies' moved an energy of adsorption by up to 0.02 eV (1.3%), a wider cell (where the site was the same) by 0.006 eV (0.4%), and more held layers by 0.03 eV (1.7%), where the percentages are of those energies' mean size. The clean slab has no moment in rev-vdW-DF2, but r²SCAN+rVV10 has a magnetic state that is 2 meV an atom lower, which isn't used.", "method": "Plane-wave PAW DFT in our DFT code. rev-vdW-DF2 made the structures and vibrations, from starts that learned potentials proposed, and r²SCAN+rVV10, optB88-vdW and RPBE are single points on those structures. optB88-vdW is close kin to rev-vdW-DF2, so their agreement shows little. RPBE has no dispersion, so it binds large fragments too weakly, to the slab and to each other. A star marks what is adsorbed. Energies are electronic, with no zero-point energy unless they say so. PET-MAD ran with D3 dispersion. The slab is Rh120, with its lowest 60 atoms held, in a cell of 1.78 nm² by 27.5 Å, with a dipole correction. Its k-mesh is 2×2 shifted for structures and 2×2 shifted for energies, which are extrapolated from a Gaussian smearing of 0.2 eV. Each energy had a search for lower electronic states. rev-vdW-DF2's also tested for a magnet, and the other methods have spin only where it found one. In a bond or a structure the slab's atoms are marked (s) and the layer's (l), and z is from the slab's highest atom under the layer alone. Atoms count as bonded within 1.22 times the sum of their covalent radii plus 0.1 Å, and hollows of different stacking aren't told apart. Wavenumbers are with the slab held still, so by the reduced mass the stretch of a bond to one of its atoms is too low, by up to about half where that atom is much the lighter. The layer is held still too, so the stretch of a heavy atom's bond to one of its light atoms can be several times too low. The layer's copies are spectators, and whatever the equation names is added to them. Every structure has that same count, which stay whole on the slab but are arranged anew, and its energy is taken against the layer alone, as its own search arranged it, which needn't be the lowest way. What is added can squeeze the spectators into the rest of a small cell, which can cost more than on a wide face at this coverage. Only a metal atom that is added, bare or in a complex, may bond to spectators, and not if one of its ligands is their like. Any other bond to one counts as another species, and so as another step. Whether such a layer would form, or last at a process's temperature, isn't tested here. Each reactant and product is at its lowest found, in a cell of its own with the whole layer. But Rh(C2H4)2(acac)* was sought by landing the free molecule, so a lower form may lie behind a barrier. A path may pass through such a form, and the values still count from the given one.", "the_layer_alone_in_rev-vdW-DF2": {"copies_by_their_bonds": {"N to 3 Rh": 10, "N to 4 Rh": 4}}, "search": "The learned potential PET-MAD began 32 scans, tried tops in 144 further arrangements of the spectators, and refined the lowest. DFT tried 2 of its lowest paths, and a lower one may exist. Moves between sites, of the spectators too, are taken to be faster than the step.", "known_errors": ["Against 15 barriers of small molecules on Ru, Rh, Ir and NiAl, derived from measurements (three are those of functionals that match molecular beams, one of them RPBE), the mean absolute error was 0.41 eV (46% of the mean size) in rev-vdW-DF2, 0.50 (55%) in r²SCAN+rVV10, 0.35 (39%) in optB88-vdW and 0.16 (18%) in RPBE. On average rev-vdW-DF2 put the 7 from the gas 0.56 eV (77%) too low, the 5 splittings on the surface 0.29 eV (31%) too low and the 3 recombinations 0.28 eV (22%) too high. In rev-vdW-DF2, 29 differences between them of over 0.2 eV (0.87 on average) were 58% off, and 86% had the right sign. So rev-vdW-DF2 missed our pass mark (0.2 eV and 25%, with differences under 50% off and 85% right in sign). RPBE met it. Trends between faces are barely tested. No measured case had a halogen, a precursor or a large ligand, or was on Mo or a silicide.", "In all 26 whole reactions that were checked against tabulated enthalpies (of metal halides, carbonyls and RuO₄), all four methods put the way from the gaseous precursor to the film too far uphill, by a mean 1.6 to 1.9 eV a molecule (47% to 57% of the mean size). Their spread doesn't show this error, and how it's shared among the steps is unknown.", "That check is of clean faces. Among spectators only two values were checked, water's binding among O on Ru and CO's barrier to burning among O on Rh (with 0.44 of a layer, against the measured 0.5), and the mean absolute error was 0.18 eV (20% of the mean size) in rev-vdW-DF2, 0.33 (37%) in r²SCAN+rVV10, 0.18 (21%) in optB88-vdW and 0.27 (30%) in RPBE. These are too few for a pass.", "A lower arrangement may exist. A fragment that is no step's reactant has seldom had such a start.", "Of 161 random states and tops on covered faces, a search twice as long from another seed found one lower by over 0.1 eV for 29 (18%), by 1.12 eV at most, and only a higher one for 25. It found one for 1 of the 2 that had none.", "In 14 random cases with no spin in the narrower cells, VASP's r²SCAN+rVV10 gave the saddles' heights over their two ends within 0.008 eV of this program's on average (1.0% of their mean size), and 0.04 eV at worst."], "outcome": "The top is a saddle that was converged on DFT's forces, with a negative curvature along its mode. DFT relaxations from its two sides gave the structures before and after it. Those could stop at 0.05 eV/Å, so either may be a shelf and no true minimum.", "top_above_the_reactants_eV": {"covered": {"rev-vdW-DF2": 1.88, "r²SCAN+rVV10": 1.91, "optB88-vdW": 1.84, "RPBE": 2.01, "range": "0.17 eV, 9% of their mean size (0.07 eV without RPBE)"}, "clean": {"rev-vdW-DF2": 0.44, "r²SCAN+rVV10": 0.53, "optB88-vdW": 0.37, "RPBE": 0.17}}, "top_above_the_free_molecule_eV": {"covered": {"rev-vdW-DF2": 0.63, "r²SCAN+rVV10": 0.34, "optB88-vdW": 0.39, "RPBE": 2.51, "range": "2.17 eV, 224% of their mean size (0.29 eV without RPBE)", "signs": "agree"}, "clean": {"rev-vdW-DF2": -2.32, "r²SCAN+rVV10": -2.85, "optB88-vdW": -2.39, "RPBE": 0.13}}, "rise_of_the_top_from_the_clean_face_eV": {"rev-vdW-DF2": 2.95, "r²SCAN+rVV10": 3.19, "optB88-vdW": 2.78, "RPBE": 2.37, "range": "0.82 eV, 29% of their mean size (0.41 eV without RPBE)", "signs": "agree"}, "rates": {"about": "By transition-state theory, at kT/h over the highest in free energy of the top and the two sides, with no tunnelling, diffusion or count of equivalent paths. Where two fragments meet, a constant is per site, and is to be multiplied by both coverages. The adsorbate's atoms vibrate harmonically on a rigid slab, with imaginary modes and those under 50 cm⁻¹ raised to that, which understates the entropy of what is loosely bound. They leave out the layer's own vibrations and the entropy of its arrangements. The products apart have no energy here, so no rise to them is counted.", "°C": [200, 300, 400], "forward": {"rev-vdW-DF2_zero_point_change_to_the_top_eV": -0.06, "rev-vdW-DF2_prefactor_over_the_top_at_300_°C_per_s": "4.4e+12", "log10_rate_constant_per_s": {"rev-vdW-DF2": [-6.8, -3.3, -0.9], "r²SCAN+rVV10": [-7.1, -3.6, -1.1], "optB88-vdW": [-6.4, -3.0, -0.7], "RPBE": [-8.2, -4.5, -1.9], "range": [1.8, 1.5, 1.2], "range_without_RPBE": [0.7, 0.6, 0.4]}}, "from_the_gas": {"about": "Of an ideal gas that is trapped at every collision, and then either leaves or takes this step, on 15 sites a nm². It assumes a free way to where the path begins, which may be a ready hole in the layer, so the real chance may be orders of magnitude lower.", "collisions_per_site_and_s_at_10_Pa": [5000.0, 4600.0, 4200.0], "log10_chance_per_collision_if_the_way_in_is_free": {"rev-vdW-DF2": [-12.5, -11.2, -10.2], "r²SCAN+rVV10": [-9.4, -8.6, -8.1], "optB88-vdW": [-9.9, -9.0, -8.4], "RPBE": [-32.4, -27.6, -24.2], "range": [23.0, 19.0, 16.1], "range_without_RPBE": [3.1, 2.6, 2.1]}}}, "in_rev-vdW-DF2": {"apart": {"Rh(C2H4)2(acac)*": "it lies clear of the slab"}, "along_the_path": {"before": {"eV_against_the_top_on_the_structures_mesh": -1.75, "parting_Rh1–O27_Å": 2.05, "bonded": "it lies clear of the slab"}, "top": {"eV_against_the_top_on_the_structures_mesh": 0.0, "parting_Rh1–O27_Å": 2.24, "bonded": "no bond to the slab"}, "after": {"eV_against_the_top_on_the_structures_mesh": -1.09, "parting_Rh1–O27_Å": 3.31, "bonded": "Rh to 3 Rh; Rh to a spectator's N"}}, "at_the_top": {"bonds_to_the_slab_Å": "none, and the nearest contact is 2.79 Å", "own_bonds_Å": {"Rh1–C2": 2.08, "Rh1–C5": 2.1, "C2–C5": 1.42, "Rh1–C8": 2.09, "Rh1–C11": 2.07, "C8–C11": 1.42, "C14–C18": 1.51, "C18–O19": 1.27, "C18–C20": 1.42, "C20–C22": 1.41, "C22–C23": 1.52, "Rh1–O27": 2.24, "C22–O27": 1.28}, "bader_charge_e": -0.23, "bader_charges_e": {"Rh1": 0.61, "C2": -0.06, "C5": -0.1, "C8": -0.09, "C11": -0.07, "C14": -0.0, "C18": 0.81, "O19": -1.16, "C20": -0.09, "C22": 0.78, "C23": -0.0, "O27": -1.15}, "work_function_eV": {"the_layer_alone": 3.48, "with_it": 3.75}, "wavenumbers_cm-1": "64i 31 38 44 69 71 84 97 107 116 128 134 159 159 177 197 201 208 236 267 358 397 423 445 480 494 504 542 622 634 699 736 753 786 796 847 878 905 910 949 968 986 992 995 996 1003 1011 1168 1174 1179 1188 1191 1218 1331 1334 1389 1410 1415 1416 1419 1425 1443 1464 1473 1491 1545 2915 2925 2985 2987 2988 2988 2989 3005 3023 3028 3058 3062 3079 3082 3105", "to_the_nearest_spectators_Å": ["O19–H(l) 2.12", "H10–H(l) 2.13", "H15–H(l) 2.51"], "structure_Å": "Rh1 0.00 0.00 2.47; C2 -0.98 1.07 3.96; H3 -1.56 0.43 4.63; H4 -0.24 1.72 4.44; C5 -1.54 1.42 2.70; H6 -2.56 1.12 2.45; H7 -1.21 2.33 2.18; C8 -1.54 -1.42 2.41; H9 -2.52 -1.03 2.72; H10 -1.55 -1.90 1.43; C11 -0.58 -1.76 3.40; H12 -0.81 -1.66 4.46; H13 0.22 -2.48 3.18; C14 3.32 3.95 3.70; H15 3.03 4.62 2.88; H16 2.88 4.36 4.63; H17 4.41 3.93 3.81; C18 2.73 2.57 3.45; O19 1.48 2.53 3.20; C20 3.58 1.45 3.50; H21 4.64 1.65 3.68; C22 3.22 0.09 3.42; C23 4.33 -0.94 3.50; H24 4.08 -1.69 4.27; H25 5.31 -0.50 3.74; H26 4.40 -1.48 2.54; O27 2.04 -0.40 3.30; H(l) 0.54 3.70 1.72; H(l) -0.33 -3.57 0.94; H(l) 4.22 4.51 0.67"}}, "notes": ["Rh(C2H4)2(acac)* is bound differently on the clean face (Rh to 2 Rh; C to 1 Rh (×3); H to 1 Rh; O to 1 Rh (×2)), so the two faces' values are of unlike states.", "The two faces' tops are bound in unlike ways, so their difference includes a change of path.", "In RPBE the reactant lies above the free molecule at this structure, so barriers and rates from that state mean little there."], "run_times": ["a search for a fragment's layers with the learned potential PET-MAD (200 atoms): 6,459 s on 16 vCPUs (Intel Xeon).", "anneals by molecular dynamics, and relaxations with a learned potential, and not DFT (148 atoms): 104 s on one shared H100.", "relaxations with a learned potential, and not DFT (148 atoms): 1 s on one shared H100.", "rev-vdW-DF2 relaxation of a slab in our DFT code, 4 runs (148 atoms): 178 to 219 s each on 16 vCPUs (AMD EPYC).", "rev-vdW-DF2 single point on a slab in our DFT code, with a search for lower electronic states, 4 runs (148 to 175 atoms): 104 to 1,382 s each on 16 vCPUs (AMD EPYC, Intel Xeon).", "a search for a fragment's poses with the learned potential PET-MAD (147 atoms): 2,095 s on 16 vCPUs (AMD EPYC).", "a search for a step's saddles with the learned potential PET-MAD, 2 runs (147 to 175 atoms): 4,169 to 6,834 s each on 16 vCPUs (Intel Xeon).", "a search for a fragment's poses among spectators with the learned potential PET-MAD (175 atoms): 3,160 s on 16 vCPUs (Intel Xeon).", "rev-vdW-DF2 search for a saddle and its ends in our DFT code, with the learned potential PET-MAD choosing the steps (175 atoms): 15,599 s on 16 vCPUs (Intel Xeon).", "r²SCAN+rVV10 single point on a slab in our DFT code, with a search for lower electronic states, 2 runs (148 to 175 atoms): 378 to 467 s each on 16 vCPUs (Intel Xeon).", "optB88-vdW single point on a slab in our DFT code, with a search for lower electronic states, 2 runs (148 to 175 atoms): 132 to 400 s each on 16 vCPUs (Intel Xeon).", "RPBE single point on a slab in our DFT code, with a search for lower electronic states, 2 runs (148 to 175 atoms): 94 to 415 s each on 16 vCPUs (AMD EPYC, Intel Xeon).", "rev-vdW-DF2 force constants of an adsorbate by finite differences in our DFT code, 5 runs (175 atoms): 1,803 to 5,575 s each on 16 vCPUs (AMD EPYC, Intel Xeon)."]}